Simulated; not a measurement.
{"material": "Cu₃Au(111) on Zr-ended ZrB₂(0001) (aluminium diboride structure)", "family": "metal films on borides", "design": {"metal": "Cu3Au(111)", "substrate": "ZrB2(0001):Zr"}, "interface": "Cu₃Au(111) on Zr-ended ZrB₂(0001) (aluminium diboride structure)", "metal_structure": "L1₂", "model": "A clean film on a clean face, at 0 K. It is strained to a common cell with at least six of its atoms to a layer, and never to a smaller one or a multiple of that, even where the two lattices match, so it usually meets the face at many different sites. The work of adhesion is the work to part them, or twice the metal's surface energy if that is less. The contact angle follows from it by the Young–Dupré equation.", "method": "r²SCAN+rVV10 with PAW at 450 eV, in the DFT code. The learned potential PET-MAD searched for the face's reconstruction and the film's placing, and DFT relaxed the lowest that it found, with the ceramic's lower half held and the film's outer layers rigid. There is no dipole correction. Each material's crystal and surface energy, and an insulator's band edges, were calculated once beforehand, and aren't among this design's timed runs.", "check_against_measurements": {"summary": "The work of adhesion was compared with published wetting, mostly read at second hand (Samsonov 1973, Passerone 2006 and 2007, and others). Nearly all is of liquid drops, whose works were divided by 0.78, the median ratio of the liquids' measured tensions to the calculated surface energies. On 18 pairs, changes were 1.21 J/m² off, against 1.36 for predicting none. All 18 were calculated to wet fully, though 13 were measured at over 90°, perhaps on oxidised faces. Each value is then twice the metal's surface energy, whatever the substrate. With one disputed pair, Cu on TiB₂, the method is no better than predicting no change. The height is unchecked. Those pairs are all on TiB₂, ZrB₂ and HfB₂, so the other borides are unchecked, as are films of Sb, Bi and compounds.", "properties": {"work of adhesion": {"bar": "missed, with an error in a change of 1.21 J/m² where at most 0.45 was allowed, and 55% of signs right where 80% were needed", "least_change_taken_as_resolved": "1.3 J/m²"}}}, "warnings": ["To fit the cell, the film is strained by over 7% in one direction, far more than a thick film would hold. The work to part is that strained film's, while the metal's surface energy, which sets the contact angle and caps the work of adhesion, is the unstrained one.", "The film is perfectly ordered, and none of its elements is let gather at a face. Its contact angle is only formal."], "caution": "Some of these results are doubtful; see the notes after them.", "work_of_adhesion_J_per_m2": 3.26, "work_to_part_J_per_m2": 4.02, "work_to_part_before_sides_relax_J_per_m2": 4.11, "work_to_part_by_PET_MAD_J_per_m2": 3.6, "given_back_as_sides_relax_J_per_m2": {"film": 0.09, "ceramic": 0.01}, "contact_angle_degrees": 0, "metal_surface_energy_J_per_m2": 1.63, "ceramic_surface_energy_mean_of_both_faces_J_per_m2": 4.35, "first_layer_above_highest_ceramic_atom_angstrom": 2.4, "first_layer_to_nearest_ceramic_atom": {"Au–B": {"least_angstrom": 4.02, "mean_angstrom": 4.06, "film_atoms": 4, "film_atoms_near_the_least": 4, "near_means_within_angstrom": 0.35}, "Au–Zr": {"least_angstrom": 2.79, "mean_angstrom": 2.84, "film_atoms": 4, "film_atoms_near_the_least": 4, "near_means_within_angstrom": 0.35}, "Cu–B": {"least_angstrom": 4.09, "mean_angstrom": 4.28, "film_atoms": 12, "film_atoms_near_the_least": 9, "near_means_within_angstrom": 0.35}, "Cu–Zr": {"least_angstrom": 2.63, "mean_angstrom": 2.71, "film_atoms": 12, "film_atoms_near_the_least": 12, "near_means_within_angstrom": 0.35}}, "in_the_top_angstrom_of_a_cell_of_the_bare_face": "1 Zr", "area_angstrom2": 95.4, "film_principal_strains": [0.0891, -0.0847], "angle_as_laid_between_film_shortest_in_plane_bond_and_face_shortest_repeat_degrees": 21.8, "k_mesh": [5, 2, 1], "crystals": ["Cu₃Au is indexed in Pm-3m, with a = 3.716 Å, as DFT relaxed it. It started from the Crystallography Open Database's entry 9013496, which PET-MAD relaxed first."], "structure_relaxed_by_PET_MAD": {"cell_angstrom": [[-0.0, 5.48, 0.0], [-17.402, -2.74, 0.0], [0.0, 0.0, 28.769]], "elements": ["B", "B", "B", "B", "B", "B", "B", "B", "B", "B", "B", "B", "B", "B", "B", "B", "B", "B", "B", "B", "B", "B", "Zr", "Zr", "Zr", "Zr", "Zr", "Zr", "Zr", "Zr", "Zr", "Zr", "Zr", "B", "B", "B", "B", "B", "B", "B", "B", "B", "B", "B", "B", "B", "B", "B", "B", "B", "B", "B", "B", "B", "B", "Zr", "Zr", "Zr", "Zr", "Zr", "Zr", "Zr", "Zr", "Zr", "Zr", "Zr", "B", "B", "B", "B", "B", "B", "B", "B", "B", "B", "B", "B", "B", "B", "B", "B", "B", "B", "B", "B", "B", "B", "Zr", "Zr", "Zr", "Zr", "Zr", "Zr", "Zr", "Zr", "Zr", "Zr", "Zr", "Cu", "Cu", "Cu", "Cu", "Cu", "Cu", "Cu", "Cu", "Cu", "Cu", "Cu", "Cu", "Au", "Au", "Au", "Au", "Cu", "Cu", "Cu", "Cu", "Cu", "Cu", "Cu", "Cu", "Cu", "Cu", "Cu", "Cu", "Au", "Au", "Au", "Au", "Cu", "Cu", "Cu", "Cu", "Cu", "Cu", "Cu", "Cu", "Cu", "Cu", "Cu", "Cu", "Au", "Au", "Au", "Au", "Cu", "Cu", "Cu", "Cu", "Cu", "Cu", "Cu", "Cu", "Cu", "Cu", "Cu", "Cu", "Au", "Au", "Au", "Au"], "positions_angstrom": [[-15.818, 1.827, 5.5], [-12.654, 1.827, 5.5], [-14.236, -0.913, 5.5], [-9.491, 1.827, 5.5], [-11.072, -0.913, 5.5], [-6.327, 1.827, 5.5], [-7.909, -0.913, 5.5], [-3.163, 1.827, 5.5], [-4.745, 4.567, 5.5], [-17.4, -0.913, 5.5], [-1.581, 4.567, 5.5], [-14.238, 0.914, 5.5], [-11.074, 0.914, 5.5], [-12.656, -1.826, 5.5], [-7.91, 0.914, 5.5], [-9.492, 3.654, 5.5], [-4.747, 0.914, 5.5], [-6.328, 3.654, 5.5], [-1.583, 0.914, 5.5], [-3.165, 3.654, 5.5], [-15.82, -1.826, 5.5], [-0.001, 3.654, 5.5], [-15.819, 0.0, 7.142], [-12.656, 0.0, 7.142], [-14.238, 2.74, 7.142], [-9.492, 0.0, 7.142], [-11.074, 2.74, 7.142], [-6.328, 0.0, 7.142], [-7.91, 2.74, 7.142], [-3.164, 0.0, 7.142], [-4.746, 2.74, 7.142], [-17.401, -2.74, 7.142], [-1.582, 2.74, 7.142], [-15.82, 1.827, 8.954], [-12.656, 1.827, 8.954], [-14.238, -0.913, 8.954], [-9.492, 1.827, 8.954], [-11.074, -0.913, 8.954], [-6.328, 1.827, 8.954], [-7.91, -0.913, 8.954], [-3.164, 1.827, 8.954], [-4.746, 4.567, 8.954], [0.0, 1.827, 8.954], [-1.582, 4.567, 8.954], [-14.238, 0.913, 8.954], [-11.074, 0.913, 8.954], [-12.656, -1.827, 8.954], [-7.91, 0.913, 8.954], [-9.492, 3.653, 8.954], [-4.746, 0.913, 8.954], [-6.328, 3.653, 8.954], [-1.582, 0.913, 8.954], [-3.164, 3.653, 8.954], [-15.82, -1.827, 8.954], [0.0, 3.653, 8.954], [-15.823, 0.0, 10.738], [-12.66, 0.001, 10.729], [-14.242, 2.741, 10.733], [-9.491, 0.002, 10.726], [-11.076, 2.74, 10.728], [-6.324, 0.002, 10.737], [-7.907, 2.742, 10.73], [-3.162, 0.002, 10.741], [-4.743, 2.742, 10.739], [-0.002, 0.001, 10.74], [-1.582, 2.741, 10.743], [-15.819, 1.827, 12.521], [-12.657, 1.826, 12.503], [-14.242, -0.913, 12.514], [-9.496, 1.828, 12.503], [-11.075, -0.914, 12.496], [-6.326, 1.829, 12.515], [-7.906, -0.91, 12.506], [-3.159, 1.829, 12.528], [-4.749, 4.57, 12.523], [-17.403, -0.915, 12.526], [-1.582, 4.567, 12.525], [-14.24, 0.912, 12.51], [-11.075, 0.918, 12.498], [-12.658, -1.827, 12.5], [-7.909, 0.915, 12.504], [-9.494, 3.652, 12.497], [-4.745, 0.916, 12.521], [-6.326, 3.661, 12.516], [-1.581, 0.918, 12.527], [-3.161, 3.652, 12.524], [-15.82, -1.827, 12.519], [0.001, 3.654, 12.522], [-15.825, 0.004, 14.239], [-12.642, -0.002, 14.207], [-14.219, 2.736, 14.223], [-9.493, -0.011, 14.192], [-11.086, 2.756, 14.223], [-6.334, 0.018, 14.261], [-7.913, 2.745, 14.204], [-3.169, -0.006, 14.231], [-4.748, 2.741, 14.236], [0.001, -0.003, 14.245], [-1.563, 2.754, 14.263], [-1.976, 5.23, 16.709], [-15.0, -0.315, 16.798], [-10.672, 2.302, 16.811], [-6.377, 2.579, 16.562], [-4.109, 3.866, 16.717], [-17.239, -1.553, 16.745], [-12.964, 1.174, 16.646], [-8.644, -1.619, 16.609], [-2.128, 2.415, 16.888], [-15.203, 2.549, 16.755], [-10.802, -0.192, 16.615], [-6.39, 4.985, 16.882], [-4.314, 1.052, 16.613], [-17.271, 1.047, 16.597], [-12.851, -1.694, 16.536], [-8.432, 1.074, 16.552], [-3.618, 2.267, 18.939], [-16.571, 2.467, 18.939], [-12.269, -0.222, 18.845], [-8.039, 2.274, 18.937], [-5.819, 0.924, 18.927], [-1.354, 3.792, 18.893], [-14.358, -1.594, 18.864], [-10.135, 1.023, 18.863], [-3.607, 5.082, 18.954], [-16.563, -0.242, 18.936], [-12.258, 2.514, 18.816], [-7.981, -0.291, 18.812], [-5.805, 3.569, 18.927], [-1.344, 1.011, 18.955], [-14.389, 1.175, 18.898], [-10.124, -1.622, 18.821], [-4.755, 4.232, 21.124], [-17.807, -0.563, 21.124], [-13.456, 2.862, 21.124], [-9.106, 0.807, 21.124], [-2.58, 0.465, 21.124], [-15.631, 1.15, 21.124], [-11.281, -0.905, 21.124], [-6.931, 2.52, 21.124], [-4.755, 1.492, 21.124], [-17.807, 2.177, 21.124], [-13.456, 0.122, 21.124], [-9.106, 3.547, 21.124], [-2.58, 3.205, 21.124], [-15.631, -1.59, 21.124], [-11.281, 1.835, 21.124], [-6.931, -0.22, 21.124], [-1.855, 4.689, 23.269], [-14.906, -0.106, 23.269], [-10.556, 3.319, 23.269], [-6.206, 1.264, 23.269], [-4.03, 2.976, 23.269], [-17.082, -1.818, 23.269], [-12.731, 1.606, 23.269], [-8.381, -0.448, 23.269], [-1.855, 1.949, 23.269], [-14.906, 2.634, 23.269], [-10.556, 0.579, 23.269], [-6.206, 4.004, 23.269], [-4.03, 0.236, 23.269], [-17.082, 0.922, 23.269], [-12.731, -1.134, 23.269], [-8.381, 2.292, 23.269]]}, "structure_relaxed_by_DFT": {"cell_angstrom": [[-0.0, 5.48, 0.0], [-17.402, -2.74, 0.0], [0.0, 0.0, 28.769]], "elements": ["B", "B", "B", "B", "B", "B", "B", "B", "B", "B", "B", "B", "B", "B", "B", "B", "B", "B", "B", "B", "B", "B", "Zr", "Zr", "Zr", "Zr", "Zr", "Zr", "Zr", "Zr", "Zr", "Zr", "Zr", "B", "B", "B", "B", "B", "B", "B", "B", "B", "B", "B", "B", "B", "B", "B", "B", "B", "B", "B", "B", "B", "B", "Zr", "Zr", "Zr", "Zr", "Zr", "Zr", "Zr", "Zr", "Zr", "Zr", "Zr", "B", "B", "B", "B", "B", "B", "B", "B", "B", "B", "B", "B", "B", "B", "B", "B", "B", "B", "B", "B", "B", "B", "Zr", "Zr", "Zr", "Zr", "Zr", "Zr", "Zr", "Zr", "Zr", "Zr", "Zr", "Cu", "Cu", "Cu", "Cu", "Cu", "Cu", "Cu", "Cu", "Cu", "Cu", "Cu", "Cu", "Au", "Au", "Au", "Au", "Cu", "Cu", "Cu", "Cu", "Cu", "Cu", "Cu", "Cu", "Cu", "Cu", "Cu", "Cu", "Au", "Au", "Au", "Au", "Cu", "Cu", "Cu", "Cu", "Cu", "Cu", "Cu", "Cu", "Cu", "Cu", "Cu", "Cu", "Au", "Au", "Au", "Au", "Cu", "Cu", "Cu", "Cu", "Cu", "Cu", "Cu", "Cu", "Cu", "Cu", "Cu", "Cu", "Au", "Au", "Au", "Au"], "positions_angstrom": [[-15.818, 1.827, 5.5], [-12.654, 1.827, 5.5], [-14.236, -0.913, 5.5], [-9.491, 1.827, 5.5], [-11.072, -0.913, 5.5], [-6.327, 1.827, 5.5], [-7.909, -0.913, 5.5], [-3.163, 1.827, 5.5], [-4.745, 4.567, 5.5], [-17.4, -0.913, 5.5], [-1.581, 4.567, 5.5], [-14.238, 0.914, 5.5], [-11.074, 0.914, 5.5], [-12.656, -1.826, 5.5], [-7.91, 0.914, 5.5], [-9.492, 3.654, 5.5], [-4.747, 0.914, 5.5], [-6.328, 3.654, 5.5], [-1.583, 0.914, 5.5], [-3.165, 3.654, 5.5], [-15.82, -1.826, 5.5], [-0.001, 3.654, 5.5], [-15.819, 0.0, 7.142], [-12.656, 0.0, 7.142], [-14.238, 2.74, 7.142], [-9.492, 0.0, 7.142], [-11.074, 2.74, 7.142], [-6.328, 0.0, 7.142], [-7.91, 2.74, 7.142], [-3.164, 0.0, 7.142], [-4.746, 2.74, 7.142], [-17.401, -2.74, 7.142], [-1.582, 2.74, 7.142], [-15.82, 1.827, 8.954], [-12.656, 1.827, 8.954], [-14.238, -0.913, 8.954], [-9.492, 1.827, 8.954], [-11.074, -0.913, 8.954], [-6.328, 1.827, 8.954], [-7.91, -0.913, 8.954], [-3.164, 1.827, 8.954], [-4.746, 4.567, 8.954], [0.0, 1.827, 8.954], [-1.582, 4.567, 8.954], [-14.238, 0.913, 8.954], [-11.074, 0.913, 8.954], [-12.656, -1.827, 8.954], [-7.91, 0.913, 8.954], [-9.492, 3.653, 8.954], [-4.746, 0.913, 8.954], [-6.328, 3.653, 8.954], [-1.582, 0.913, 8.954], [-3.164, 3.653, 8.954], [-15.82, -1.827, 8.954], [0.0, 3.653, 8.954], [-15.822, -0.001, 10.738], [-12.658, 0.0, 10.729], [-14.242, 2.74, 10.734], [-9.491, 0.002, 10.729], [-11.074, 2.74, 10.73], [-6.324, 0.002, 10.737], [-7.906, 2.742, 10.731], [-3.162, 0.002, 10.742], [-4.742, 2.743, 10.739], [-0.002, 0.0, 10.739], [-1.583, 2.74, 10.743], [-15.822, 1.825, 12.509], [-12.655, 1.828, 12.496], [-14.241, -0.914, 12.502], [-9.494, 1.83, 12.494], [-11.076, -0.913, 12.49], [-6.324, 1.832, 12.506], [-7.904, -0.907, 12.497], [-3.16, 1.83, 12.519], [-4.747, 4.572, 12.516], [-17.404, -0.913, 12.516], [-1.581, 4.567, 12.516], [-14.24, 0.911, 12.5], [-11.076, 0.918, 12.493], [-12.658, -1.828, 12.492], [-7.906, 0.916, 12.495], [-9.493, 3.653, 12.488], [-4.744, 0.916, 12.512], [-6.324, 3.663, 12.509], [-1.581, 0.916, 12.52], [-3.161, 3.652, 12.515], [-15.823, -1.829, 12.509], [-0.002, 3.652, 12.512], [-15.827, -0.001, 14.216], [-12.649, -0.008, 14.182], [-14.223, 2.737, 14.201], [-9.494, -0.008, 14.172], [-11.083, 2.759, 14.212], [-6.335, 0.024, 14.238], [-7.913, 2.744, 14.181], [-3.168, -0.005, 14.212], [-4.749, 2.739, 14.218], [0.002, -0.01, 14.218], [-1.569, 2.757, 14.249], [-1.993, 5.186, 16.685], [-15.006, -0.326, 16.738], [-10.703, 2.255, 16.763], [-6.388, 2.529, 16.538], [-4.14, 3.842, 16.692], [-17.265, -1.555, 16.674], [-12.968, 1.165, 16.597], [-8.677, -1.649, 16.565], [-2.147, 2.417, 16.838], [-15.216, 2.537, 16.702], [-10.806, -0.238, 16.583], [-6.42, 4.949, 16.81], [-4.321, 1.022, 16.582], [-17.276, 1.037, 16.558], [-12.865, -1.706, 16.506], [-8.452, 1.054, 16.53], [-3.631, 2.258, 18.869], [-16.567, 2.468, 18.874], [-12.277, -0.246, 18.795], [-8.056, 2.257, 18.889], [-5.84, 0.925, 18.847], [-1.341, 3.803, 18.84], [-14.36, -1.608, 18.801], [-10.15, 0.988, 18.802], [-3.606, 5.077, 18.902], [-16.568, -0.251, 18.87], [-12.284, 2.482, 18.761], [-8.012, -0.327, 18.755], [-5.824, 3.575, 18.866], [-1.344, 1.02, 18.885], [-14.4, 1.151, 18.824], [-10.15, -1.669, 18.761], [-4.745, 4.239, 21.03], [-17.796, -0.556, 21.03], [-13.446, 2.869, 21.03], [-9.095, 0.814, 21.03], [-2.57, 0.471, 21.03], [-15.621, 1.156, 21.03], [-11.271, -0.899, 21.03], [-6.92, 2.526, 21.03], [-4.745, 1.499, 21.03], [-17.796, 2.184, 21.03], [-13.446, 0.129, 21.03], [-9.095, 3.554, 21.03], [-2.57, 3.212, 21.03], [-15.621, -1.584, 21.03], [-11.271, 1.842, 21.03], [-6.92, -0.214, 21.03], [-1.845, 4.696, 23.176], [-14.896, -0.1, 23.176], [-10.546, 3.326, 23.176], [-6.195, 1.271, 23.176], [-4.02, 2.983, 23.176], [-17.071, -1.812, 23.176], [-12.721, 1.613, 23.176], [-8.37, -0.442, 23.176], [-1.845, 1.956, 23.176], [-14.896, 2.641, 23.176], [-10.546, 0.586, 23.176], [-6.195, 4.011, 23.176], [-4.02, 0.243, 23.176], [-17.071, 0.928, 23.176], [-12.721, -1.127, 23.176], [-8.37, 2.298, 23.176]]}, "work_of_adhesion_is_capped": "The calculated work to part is larger than the metal's own work of cohesion, so the work of adhesion is the latter. The work to part is the interface's, and a margin of under about 0.1 J/m² doesn't settle which would break first.", "notes_on_the_results": {"warnings": ["The first layer's atoms have moved sideways against one another by 0.8 Å in rms, so that layer has turned or rearranged under the rest of the film, and the results are for that structure. In PET-MAD this placing takes 3.60 J/m² to part, against a median of 3.59 for all 16."]}, "run_times": ["search of a film's placings with PET-MAD (163 atoms): 179 s on 16 vCPUs (Intel Xeon).", "r²SCAN+rVV10 relaxation of a slab, 5 runs (64 to 163 atoms): 92 to 589 s each on 16 vCPUs (AMD EPYC)."]}